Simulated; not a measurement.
{"material": "Pm-3m YPd₃(111) on P2₁/c MoO₂(010)", "family": "joints between two conductors", "design": {"substrate": "MoO2", "film": "YPd3", "fit": 1}, "method": "One abrupt interface between two stoichiometric slabs in vacuum, at 0 K, with the film strained to the substrate. Indices are on the axes of each space group's standard setting. Each crystal was relaxed beforehand in r²SCAN+rVV10 in VASP. The learned potential PET-MAD ranked its faces and endings, and with D3 chose the arrangement, and but for magnetic metals and some other magnets set the film's thinning and inner displacements and each slab's far face, which DFT holds as they are. r²SCAN+rVV10 in our DFT code (PAW, 480 eV, dipole correction) relaxed up to 6 Å on each side of the interface, and the same atoms of each slab alone, for up to three pairs of endings. The values are those of the pair with the highest work of separation less the cost of its two cuts, which is the potential's less what the bare slabs gain in DFT.", "check_against_measurements": {"summary": "The works were compared with published values for 30 pairs. The 6 pairs of solid elements, whose values rest on estimated surface energies, were 0.27 J/m² off (root mean square), but the 24 of a metal on a carbide, nitride or boride, mostly measured as liquid drops and then raised by 28% (the median by which the solid metals' calculated surface energies exceed their liquids' measured surface tensions), were 1.3 J/m² too high on average, and their differences hardly beat predicting none (1.15 against 1.26 J/m²). The work functions of 41 faces, nearly all of elements, were 0.31 eV off, and 0.11 eV too low on average. Works between other compounds, and the distance, are unchecked. About a fifth of the library was added after this comparison: most of its magnets, ordered alloys and semimetals, every crystal of over 24 atoms, and those with Pr, Nd or a noble gas.", "properties": {"work of separation": {"bar": "missed, with an error in a change of 1.18 J/m², against a bar of 0.45 and 1.44 for predicting no change", "least_change_taken_as_resolved": "1.45 J/m²"}, "contact potential": {"bar": "missed, with an error in a change of 0.41 eV, against a bar of 0.30 and 0.82 for predicting no change", "least_change_taken_as_resolved": "0.45 eV"}}}, "warnings": ["Nothing tests whether the two crystals would react, or whether this interface could be grown. Other faces, endings or oxygen contents can give very different values."], "substrate": {"formula": "MoO2", "space_group": "P2_1/c", "lattice_lengths_A": [5.534, 4.865, 5.636], "face": "(010)", "cells_in_the_ending": 1, "outer_planes_before_relaxing": "O₂, Mo₂ at 1.1 Å, O₂ at 2.1 Å, O₂ at 2.5 Å", "bare_work_function_eV": 6.12}, "film": {"formula": "YPd3", "space_group": "Pm-3m", "lattice_lengths_A": [4.083, 4.083, 4.083], "face": "(111)", "cells_in_the_ending": 1, "outer_planes_before_relaxing": "YPd₃, YPd₃ at 2.4 Å", "note": "The lattice lengths are the unstrained crystal's, and the bare levels the strained film's.", "bare_work_function_eV": 4.11}, "fit": "1 cell of YPd₃(111) on 1 of MoO₂(010), with [1-10] along [100], in 27.0 Å² and 50 atoms; the film is strained by −2.3% and −4.4% in the plane and +2.8% along its normal", "values": {"work_of_separation_J_per_m2": 2.04, "shortest_distance_across_A": 2.21, "contact_potential_eV": -2.01}, "standard_errors": {}, "definitions": {"work_of_separation_J_per_m2": "The energy to part the interface into two relaxed slabs, with the film still strained.", "shortest_distance_across_A": "The shortest distance between an atom of the substrate and one of the film.", "contact_potential_eV": "The film's work function less the substrate's, on the bare faces that join."}, "search": ["the learned potential PET-MAD, with D3's dispersion, relaxed 32 placings, and has a work of separation of 1.77 J/m² for this one", "MoO₂ ends, before relaxing and in one cell of its face, in O₂, Mo₂ at 1.1 Å, O₂ at 2.1 Å, O₂ at 2.5 Å", "YPd₃ ends, before relaxing and in one cell of its face, in YPd₃, YPd₃ at 2.4 Å"], "other_endings": [], "bonding": "shortest distance across 2.21 Å (Pd–O, the film's atom first); contacts within 1.17 times their covalent radii and 0.7 Å of both atoms' shortest: Pd–O 7.4 per nm² at 2.21–2.35 Å, Y–O 7.4 per nm² at 2.24–2.28 Å, Pd–Mo 7.4 per nm² at 2.82–3.00 Å", "structure": {"cell_A": [[5.534, 0.0, 0.0], [-2.699, 4.871, 0.0], [0.0, 0.0, 38.4]], "symbols": "O O Mo Mo O O O O Mo Mo O O O O Mo Mo O O O O Mo Mo O O O O Mo Mo O O Y Pd Pd Pd Y Pd Pd Pd Y Pd Pd Pd Y Pd Pd Pd Y Pd Pd Pd", "substrate_atoms": 30, "positions_from_the_learned_potential_A": [[0.16, 0.01, 7.49], [-0.85, 2.7, 7.78], [4.91, 1.09, 8.83], [-1.97, 3.77, 8.93], [3.24, 1.94, 9.7], [1.83, 4.24, 9.76], [0.45, 1.83, 10.15], [-0.8, 4.43, 10.23], [2.06, 1.38, 11.25], [0.75, 3.48, 11.31], [3.64, 0.44, 12.19], [2.39, 3.04, 12.3], [0.96, 0.59, 12.61], [-0.49, 2.87, 12.7], [4.86, 1.04, 13.65], [-2.03, 3.83, 13.73], [3.31, 1.98, 14.62], [1.84, 4.25, 14.7], [0.43, 1.82, 15.08], [-0.82, 4.42, 15.18], [2.09, 1.4, 16.07], [0.76, 3.48, 16.14], [3.72, 0.47, 17.0], [2.44, 3.08, 17.11], [1.05, 0.65, 17.58], [-0.41, 2.92, 17.71], [4.84, 1.02, 18.47], [-2.06, 3.82, 18.55], [3.27, 1.94, 19.36], [1.64, 4.21, 19.43], [4.3, 0.84, 30.91], [2.95, 3.27, 30.66], [0.19, 3.27, 30.66], [1.54, 0.83, 30.65], [1.57, 2.44, 28.29], [2.93, 0.02, 28.35], [0.14, 0.01, 28.35], [-1.2, 2.43, 28.35], [-1.17, 4.06, 25.93], [0.18, 1.62, 25.93], [2.94, 1.62, 25.93], [1.6, 4.06, 25.93], [4.34, 0.82, 23.58], [2.96, 3.25, 23.49], [0.23, 3.22, 23.52], [1.57, 0.83, 23.51], [1.66, 2.43, 20.81], [0.28, 4.86, 21.32], [0.29, 0.05, 21.14], [-1.07, 2.49, 21.18]], "relaxed_positions_A": [[0.16, 0.01, 7.49], [-0.85, 2.7, 7.78], [4.91, 1.09, 8.83], [-1.97, 3.77, 8.93], [3.24, 1.94, 9.7], [1.83, 4.24, 9.76], [0.45, 1.83, 10.15], [-0.8, 4.43, 10.23], [2.06, 1.38, 11.25], [0.75, 3.48, 11.31], [3.64, 0.44, 12.19], [2.39, 3.04, 12.3], [0.96, 0.59, 12.61], [-0.49, 2.87, 12.7], [4.86, 1.04, 13.65], [-2.03, 3.83, 13.73], [3.31, 1.98, 14.62], [1.83, 4.25, 14.7], [0.43, 1.82, 15.08], [-0.82, 4.41, 15.19], [2.09, 1.4, 16.07], [0.76, 3.48, 16.15], [3.7, 0.48, 17.0], [2.47, 3.09, 17.09], [1.05, 0.66, 17.59], [-0.39, 2.92, 17.71], [4.85, 1.0, 18.47], [-2.07, 3.83, 18.54], [3.28, 1.96, 19.35], [1.61, 4.18, 19.4], [4.35, 0.82, 30.9], [3.0, 3.25, 30.64], [0.24, 3.25, 30.64], [1.59, 0.82, 30.64], [1.62, 2.42, 28.28], [2.98, -0.0, 28.33], [0.19, -0.01, 28.33], [-1.15, 2.41, 28.33], [-1.12, 4.04, 25.91], [0.23, 1.6, 25.91], [3.0, 1.6, 25.91], [1.65, 4.04, 25.91], [4.38, 0.8, 23.56], [3.01, 3.22, 23.46], [0.26, 3.2, 23.49], [1.62, 0.8, 23.47], [1.69, 2.43, 20.86], [0.33, 4.84, 21.26], [0.32, 0.05, 21.12], [-1.05, 2.47, 21.14]], "largest_force_eV_per_A": 0.041}, "run_times": ["structure search with the learned potential PET-MAD and D3 (50 atoms): 121 s on 16 vCPUs (AMD EPYC).", "r²SCAN+rVV10 relaxation of a slab in our DFT code, 3 runs (20 to 50 atoms): 29 to 147 s each on 16 vCPUs (AMD EPYC, Intel Xeon).", "r²SCAN+rVV10 single point of a slab in our DFT code, 3 runs (20 to 50 atoms): 22 to 86 s each on 16 vCPUs (AMD EPYC)."]}